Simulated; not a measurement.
{"reaction": "Rh(EtCp)(CO)2 → Rh(CO)2 + EtCp", "what": "Loss of EtCp from dicarbonyl(ethylcyclopentadienyl)rhodium as a radical, in the gas", "ligands": {"EtCp": "ethylcyclopentadienyl", "CO": "carbonyl"}, "about": "Each species is calculated as one uncharged molecule in vacuum, in its lowest form found, whatever its form in a real solid, liquid or vapour. Molecules are chosen to fill series, and some have never been made.", "series": ["Loss of X from Rh(CO)2X as a radical, in the gas"], "method": {"program": "The DFT code, in Gaussian basis sets, with all electrons and scalar relativity (X2C).", "structures": "Shapes, conformers and spins were searched with the learned potential OrbMol-v2. The lowest few of each spin were then relaxed in PBE0-D3(BJ), which also gave the harmonic vibrations. That used x2c-TZVPPall on C and H, and the energies' basis on other atoms.", "energies": "Single points on those structures, each with a search for lower electronic states, in x2c-TZVPPall (quadruple zeta from K on) with added diffuse functions, and with no counterpoise correction. Open shells are unrestricted, and so is a singlet where that lowers it. Each species has the spin that is lowest in ωB97M-V, which is the main method. ωB97M(2) is a double hybrid. Its second-order term can fail badly for a partly filled d shell, above all in the first row.", "CCSD(T)": "On restricted Hartree–Fock orbitals, in x2c-TZVPPall, plus MP2's change on going to x2c-QZVPPall with added diffuse functions. Hf to Hg instead have cc-pwCVTZ-PP and cc-pwCVQZ-PP, with core potentials. The valence is correlated, with any shells just under it, and the rest is frozen. It isn't extrapolated to a complete basis.", "thermal_terms": "An ideal gas at 1 bar, of rigid rotors with PBE0-D3(BJ)'s unscaled harmonic vibrations. The entropy of modes under about 100 cm⁻¹ is damped by Grimme's formula. Only one conformer counts, so entropies and free energies of floppy molecules are rough. All the methods share these terms, and the spin–orbit shift.", "charges_and_bond_orders": "Intrinsic charges and spin populations come from the DFT code's own form of intrinsic atomic orbitals, and bond orders are Wiberg–Mayer indices in similar orbitals.", "spin_orbit_coupling": "Its shift is that of self-consistent two-component PBE0, in a triple-zeta basis with spin–orbit core potentials on heavy atoms. A light degenerate radical has its first-order lowering instead, and a free F, Cl or Br atom has its hydride's shift plus that lowering (an atom's from the DFT code's built-in PBE atom)."}, "check_against_measurements": "This reaction counts as unchecked, as the check had too few cases like it. On 30 measured transition metals' bond enthalpies (nearly all to F, Cl or methyl, and none of them to Zr or Hf), ωB97M-V is off by a mean of 18 kJ/mol (4.8%), and passes the marks that were set beforehand.", "check_of_the_search": "Of 139 random reactions that were searched again, with 2.5 times the effort and other random starts, 0 of 263 species and 2 of 32 saddles came out over 4 kJ/mol lower. The largest fall in a barrier was 41 kJ/mol (13%). The reaction enthalpies moved by a mean of 0.1 kJ/mol (0.04%). That leaves out 1 whose repeat hadn't ended.", "doubts": ["Some of these results are doubtful; see the notes after them."], "products_less_reactants": {"enthalpy_at_298_K_kJ_per_mol": {"ωB97M-V": 363.7, "PBE0-D3(BJ)": 357.5, "r²SCAN-D4": 358.3, "ωB97M(2)": 410.3, "CCSD(T)": 393.7}, "agreement": "The 5 values agree on its sign. They span 53 kJ/mol, or 15% of ωB97M-V's.", "its_parts_kJ_per_mol": {"ωB97M-V electronic energy": 378.3, "spin–orbit shift": -0.2, "PBE0-D3(BJ) zero-point energy": -17.2, "heating to 298 K": 2.7}, "PBE0-D3(BJ)_entropy_at_298_K_J_per_mol_K": 207, "ωB97M-V_Gibbs_energy_at_1_bar_kJ_per_mol": {"298 K": 302, "500 K": 258, "700 K": 215}, "D3(BJ)_dispersion's_part_of_PBE0's_value_kJ_per_mol": 18.1}, "the_broken_bond_in_PBE0-D3(BJ)": {"ligand": "EtCp", "binds": "by 5 of its 5 possible donor atoms", "distances_Å": {"Rh–C": [2.225, 2.258, 2.278, 2.282, 2.285]}, "sum_of_those_bonds'_orders": 0.95, "ligand's_intrinsic_charge_e": -0.35, "ligand's_Bader_charge_e": -0.17, "electronic_energy_to_part_the_unrelaxed_fragments_kJ_per_mol": 411, "their_relaxation_afterwards_kJ_per_mol": {"the rest": -24, "the ligand": -13}}, "ceilings_on_the_rate": {"method": "A rough ceiling, as no path was searched: the equilibrium constant, times the rate at which the two products would rejoin if every collision of hard spheres 5 Å across did so, and at most kT/h. A barrier to rejoining, a change of spin or the need to line up makes the real rate lower, perhaps by powers of ten. It's the forward rate alone, in the high-pressure limit, so a small molecule at a reactor's pressure can be far slower, and a surface far faster. The rates aren't checked against measurements, and an error of 10 kJ/mol changes one 8-fold at 300 °C. The methods share their entropies, whose error can be tenfold too, and isn't in the spread.", "200 °C": {"log10_of_the_rate_per_s": {"ωB97M-V": -19.5, "PBE0-D3(BJ)": -18.8, "r²SCAN-D4": -18.9, "ωB97M(2)": -24.6, "CCSD(T)": -22.8}, "spread_across_methods_in_powers_of_ten": 5.8, "in_ωB97M-V": {"set_by": "the products' parting", "ΔH_kJ_per_mol": 363, "log10_of_the_prefactor_of_exp(−ΔH/RT)_per_s": 20.6}}, "300 °C": {"log10_of_the_rate_per_s": {"ωB97M-V": -12.4, "PBE0-D3(BJ)": -11.9, "r²SCAN-D4": -11.9, "ωB97M(2)": -16.7, "CCSD(T)": -15.2}, "spread_across_methods_in_powers_of_ten": 4.8, "in_ωB97M-V": {"set_by": "the products' parting", "ΔH_kJ_per_mol": 362, "log10_of_the_prefactor_of_exp(−ΔH/RT)_per_s": 20.6}}, "400 °C": {"log10_of_the_rate_per_s": {"ωB97M-V": -7.5, "PBE0-D3(BJ)": -7.0, "r²SCAN-D4": -7.1, "ωB97M(2)": -11.1, "CCSD(T)": -9.8}, "spread_across_methods_in_powers_of_ten": 4.1, "in_ωB97M-V": {"set_by": "the products' parting", "ΔH_kJ_per_mol": 361, "log10_of_the_prefactor_of_exp(−ΔH/RT)_per_s": 20.6}}}, "species": [{"species": "Rh(EtCp)(CO)2", "name": "dicarbonyl(ethylcyclopentadienyl)rhodium", "formula": "C9H9O2Rh", "spin": "singlet", "spins_tried": ["singlet", "triplet"], "starts_relaxed": {"by the learned potential": 38, "by DFT, until clearly higher": 5}, "in_PBE0-D3(BJ)": {"bonds_to_the_centre": [{"ligand": "EtCp", "count": 1, "binds": "by 5 of its 5 possible donor atoms", "distances_Å": {"Rh–C": [2.225, 2.258, 2.278, 2.282, 2.285]}, "sum_of_those_bonds'_orders": 0.95, "ligand's_intrinsic_charge_e": -0.35}, {"ligand": "CO", "count": 2, "distances_Å": {"Rh–C": 1.846}, "bond_order": 1.02, "relaxed_force_constant_N_per_m": 336, "ligand's_intrinsic_charge_e": -0.1}], "angles_degrees": {"C–Rh–C": [89], "C–Rh–EtCp": [135, 136]}, "centre's_charge_e": {"intrinsic": 0.54, "Bader": 0.47}, "dipole_moment_D": 3.12, "highest_filled_level_eV": -5.93, "orbital_gap_eV": 4.93, "zero_point_energy_kJ_per_mol": 414.0, "entropy_at_298_K_J_per_mol_K": 464, "strongest_harmonic_infrared_bands_[cm⁻¹,km/mol]": [[524, 51], [823, 55], [2079, 880], [2139, 901], [3132, 47]], "atoms_Å": "Rh 0.000 0.000 0.000; C 1.106 -0.710 1.860; C 1.057 -1.782 0.898; C 2.254 -2.473 0.328; C 2.041 -3.086 -1.045; C -0.303 -2.144 0.731; C -1.083 -1.240 1.496; C -0.203 -0.388 2.240; H 2.010 -0.239 2.214; H 2.556 -3.255 1.034; H 3.085 -1.764 0.296; H 2.952 -3.572 -1.396; H 1.757 -2.323 -1.772; H 1.252 -3.839 -1.028; H -0.683 -2.927 0.095; H -2.160 -1.241 1.566; H -0.500 0.382 2.933; C 1.168 0.624 -1.287; O 1.893 1.002 -2.084; C -1.305 1.103 -0.703; O -2.112 1.782 -1.142"}}, {"species": "Rh(CO)2", "name": "dicarbonylrhodium", "formula": "C2O2Rh", "spin": "doublet", "⟨S²⟩_in_ωB97M-V": 0.756, "starts_relaxed": {"by the learned potential": 16, "by DFT, until clearly higher": 6}, "in_PBE0-D3(BJ)": {"bonds_to_the_centre": [{"ligand": "CO", "count": 2, "distances_Å": {"Rh–C": 1.852}, "bond_order": 1.1, "relaxed_force_constant_N_per_m": 277, "ligand's_intrinsic_charge_e": -0.1}], "angles_degrees": {"C–Rh–C": [100]}, "centre's_charge_e": {"intrinsic": 0.19, "Bader": 0.28}, "centre's_intrinsic_spin_population": 0.61, "dipole_moment_D": 2.75, "highest_filled_level_eV": -6.34, "orbital_gap_eV": 3.27, "zero_point_energy_kJ_per_mol": 40.0, "entropy_at_298_K_J_per_mol_K": 326, "strongest_harmonic_infrared_bands_[cm⁻¹,km/mol]": [[301, 4], [458, 61], [483, 5], [2065, 1310], [2124, 434]], "atoms_Å": "Rh 0.000 0.000 0.000; C 1.160 1.246 -0.731; O 1.948 2.029 -0.992; C 0.567 0.034 1.763; O 1.051 0.195 2.785"}}, {"species": "EtCp", "name": "ethylcyclopentadienyl radical", "formula": "C7H9", "smiles": "CCC1=CC=C[CH]1", "spin": "doublet", "⟨S²⟩_in_ωB97M-V": 0.765}], "notes_on_the_results": {"doubts": ["ωB97M-V's reaction energy is 30 kJ/mol below CCSD(T)'s 408 (both electronic), so the main value is unsure.", "The reaction energy by ωB97M(2) lies 47 kJ/mol outside the range of ωB97M-V, PBE0-D3(BJ) and r²SCAN-D4. Either side may be wrong, as where one determinant describes a species badly."]}, "run_times": ["search over shapes, conformers and spins, with the learned potential OrbMol-v2, 3 runs (5 to 21 atoms): 16 to 132 s each on 4 vCPUs (AMD EPYC).", "PBE0-D3(BJ) relaxations and vibrations, in the DFT code, 2 runs (16 to 21 atoms): 40 to 1,231 s each on 8 vCPUs (AMD EPYC).", "single points in four functionals, with PBE0's charges and bond orders, in the DFT code, 2 runs (16 to 21 atoms): 56 to 198 s each on 8 vCPUs (AMD EPYC).", "PBE0-D3(BJ) relaxations and vibrations, in the DFT code (5 atoms): 636 s on 4 vCPUs (AMD EPYC).", "single points in four functionals, with PBE0's charges and bond orders, in the DFT code (5 atoms): 73 s on 4 vCPUs (AMD EPYC).", "PBE0 single points without and with spin–orbit coupling, in the DFT code (21 atoms): 24 s on 8 vCPUs (AMD EPYC).", "CCSD(T) in a triple-zeta basis, and MP2 in a quadruple-zeta one, in the DFT code (21 atoms): 33 s on one H200.", "PBE0 single points without and with spin–orbit coupling, in the DFT code, 2 runs (5 to 16 atoms): 27 to 65 s each on 4 vCPUs (AMD EPYC).", "CCSD(T) in a triple-zeta basis, and MP2 in a quadruple-zeta one, in the DFT code (5 atoms): 133 s on 8 vCPUs (AMD EPYC).", "CCSD(T) in a triple-zeta basis, and MP2 in a quadruple-zeta one, in the DFT code (16 atoms): 399 s on 16 vCPUs (AMD EPYC).", "PBE0-D3(BJ) single points of the two unrelaxed fragments, in the DFT code (5 atoms): 10 s on 8 vCPUs (AMD EPYC)."]}